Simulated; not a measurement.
{"formula": "In2Te3", "space_group": "C2/m", "property": "Bader charges", "method": {"name": "r²SCAN+rVV10, with Bader's analysis of the density", "program": "our DFT code", "known_error": "In our tests on over 100 crystals, our DFT code's and VASP's mean charges of an element differed by 0.01 e in the median, and by about 0.3 e at most, in perchlorates, where our DFT code's match a calculation with all the electrons."}, "notes": ["Sites are numbered by element in the order of the structure's list, and are given only where an element's atoms differ by 0.05 e or more.", "A Bader charge is not an oxidation state: in a salt it's usually smaller, and in an alloy it also counts how the atoms share the space.", "Our own script averages the atoms' charges, and gives any maximum of the density on a bond between two like atoms of a non-metal or metalloid to those atoms.", "The values leave out spin–orbit coupling.", "The remaining notes are on the crystal's structure and ground state.", "Without spin–orbit coupling, a narrow gap in r²SCAN+rVV10 of a compound of Sb, Te, Hg or Tl can be too wide as well as too narrow."], "caution": "The crystal's structure or ground state is in some doubt; see the notes after the results.", "structure": {"cell": {"a": 15.376, "b": 4.34, "c": 10.942, "beta": 103.66}, "sites": [["In", "4i", 0.1497, 0, 0.3879], ["In", "4i", 0.3041, 0, 0.1353], ["Te", "4i", 0.1253, 0, 0.9773], ["Te", "4i", 0.3372, 0, 0.3981], ["Te", "4i", 0.4333, 0, 0.7541]], "relaxed_in": "r²SCAN+rVV10", "starting_structure": "a calculated one from the Alexandria database"}, "values": {"mean_charges_e": {"In": 0.81, "Te": -0.54}, "charges_of_unlike_sites_e": {"Te1": -0.49, "Te2": -0.57, "Te3": -0.56}, "mean_basin_volumes_Å3": {"In": 23.5, "Te": 43.1}}, "ground_state": {"method": "r²SCAN+rVV10", "program": "our DFT code", "energy_above_hull_meV_per_atom": 89, "magnetic_order": "none"}, "notes_on_the_results": {"notes": ["The remaining notes are on the crystal's structure and ground state.", "The crystal lies 89 meV per atom above another structure of this formula, one from our own calculations in space group Cc."]}, "run_times": {"this_property": ["Our DFT code, r²SCAN+rVV10 single point with Bader charges (10 atoms, 120 k-points): 15 s on 16 vCPUs (Intel Xeon)."]}}